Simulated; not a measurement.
{"formula": "ZrGa2", "space_group": "I4_1/amd", "property": "plasma frequency and Fermi velocity", "method": {"name": "r²SCAN", "program": "The DFT code and BoltzTraP2 26.3.1", "known_error": "In our tests on 28 metals, its plasma frequencies missed the measured ones by 13% in the median and were mostly too high, most of all in the magnets Fe and FeSn, at 1.7 and 2.6 times the measured."}, "notes": ["BoltzTraP2 interpolated the bands from 641 irreducible k-points. The sums over the Fermi surface are at 300 K, without spin–orbit coupling. The plasma frequency is Drude's, unscreened. All electrons are taken to have one mean free path λ, which isn't calculated. Correlations that make electrons heavier are left out."], "values": {"plasma_frequency_eV": 3.93, "rms_fermi_velocity_1e5_m_per_s": 5.5, "resistivity_times_mean_free_path_1e-16_ohm_m2": 18.7, "lowest_plasma_frequency_eV": 3.44, "highest_plasma_frequency_eV": 4.15, "resistivity_times_mean_free_path_along_best_axis_1e-16_ohm_m2": 16.3, "resistivity_times_mean_free_path_along_worst_axis_1e-16_ohm_m2": 26.4}, "structure": {"origin_choice": 2, "cell": {"a": 4.061, "c": 25.722}, "sites": [["Zr", "8e", 0, 0.25, 0.3003], ["Ga", "8e", 0, 0.25, 0.1245], ["Ga", "8e", 0, 0.25, 0.7863]], "relaxed_in": "r²SCAN", "starting_structure": "a calculated one from the Alexandria database"}, "ground_state": {"method": "r²SCAN", "program": "dft", "energy_above_hull_meV_per_atom": 30, "magnetic_order": "none"}, "notes_on_the_results": {"notes": ["The plasma frequency is 4.15 eV in the ab plane and 3.44 along c, with a root mean square of 3.93. On their own k-mesh, these sums have 0.35 states per eV and atom at the Fermi level.", "The resistivity times λ is 16.3 × 10⁻¹⁶ Ω m² in the ab plane and 26.4 along c, with a harmonic mean of 18.7.", "The remaining notes are on the crystal's structure and ground state.", "The crystal lies 30 meV per atom above another structure of this formula, one from our own calculations in space group Imma."]}, "run_times": {"this_property": ["r²SCAN single point with band energies (12 atoms, 200 k-points, bands at 51 k-points): 20 s on 4 vCPUs (Intel Xeon).", "r²SCAN single point with band energies, 6 runs (12 atoms, 200 k-points): from 13 s to 37 s (both of those: bands at 320 k-points) on 16 vCPUs, summing to 2.4 min.", "BoltzTraP2, band interpolation and Boltzmann transport, 4 runs (12 atoms, 5 bands): from 4 s (51 irreducible k-points) to 7 s (641 irreducible k-points) on 4 vCPUs (AMD EPYC), summing to 22 s.", "Together these used 41 vCPU-minutes."]}}